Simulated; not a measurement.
{"formula": "Sr2Ni12Ge7", "space_group": "P-6", "property": "orbital make-up of the electronic states", "method": {"name": "r²SCAN, with Löwdin's projections of the states", "program": "our DFT code", "known_error": "In our tests on 61 crystals, our DFT code and VASP agreed within 0.05 eV on a centre and 1 point on a share nine times in ten, but another choice of orbitals often changes a share by 10 to 60% of itself, and typically moves a centre by 0.1 eV, or by 0.3 for an early metal's d and 0.7 for a metal's p."}, "notes": ["Our DFT code projects the states on free atoms' orbitals, made orthogonal by Löwdin's method, and our own script averages over energy, so counts and shares are approximate.", "A shell's centre is the mean energy of the middle 80% of its filled states, over all its element's atoms, and its marks are the means around their 10% and 90% points. Its count includes its share of the bonds, so a formally empty shell has one too.", "Energies are from the Fermi level, and states are counted down to −12 eV, or −17 for Ge 4s and Ge 4p. A shell may have gaps between its marks, so its centre is a mean and needn't be a level. Weight in a distant band can pull a mark far out, and the centre too.", "Densities of states are of both spins, and are converged to about 5%, except beside narrow peaks and in dips. Those at the Fermi level are averaged over about 0.1 eV, so beside a steep edge they take in its tail.", "The rest of the states lies in shells that aren't named, such as most elements' outer s, or in no orbital, as between the atoms. Most metals' empty p shells aren't projected on, so their neighbours' counts and shares take in part of that weight.", "The empty d shell of Sr is projected on for the shares, and not for the counts.", "The d shell of Sr is wide enough to take in part of the neighbours' states, so its weight at the Fermi level can be too high."], "structure": {"cell": {"a": 9.408, "c": 3.839}, "sites": [["Sr", "1a", 0, 0, 0], ["Sr", "1d", "1/3", "2/3", 0.5], ["Ni", "3j", 0.1201, 0.3807, 0], ["Ni", "3j", 0.3874, 0.1942, 0], ["Ni", "3k", 0.0301, 0.7463, 0.5], ["Ni", "3k", 0.5653, 0.1386, 0.5], ["Ge", "1e", "2/3", "1/3", 0], ["Ge", "3j", 0.0479, 0.5973, 0], ["Ge", "3k", 0.2711, 0.0268, 0.5]], "relaxed_in": "r²SCAN", "starting_structure": "a calculated one from the Alexandria database"}, "values": {"filled_shells": {"Ni 3d": {"electrons_per_atom": 8.9, "centre_eV": -1.99, "lower_mark_eV": -3.6, "upper_mark_eV": -0.8}, "Ge 4s": {"electrons_per_atom": 1.5, "centre_eV": -9.35, "lower_mark_eV": -11.0, "upper_mark_eV": -4.6}, "Ge 4p": {"electrons_per_atom": 3.2, "centre_eV": -3.8, "lower_mark_eV": -6.0, "upper_mark_eV": -1.1}}, "states_at_the_fermi_level_per_eV_per_atom": 0.63, "mean_states_per_eV_per_atom_in_ranges_from_the_fermi_level": {"−1.5 to 0 eV": 1.27, "−0.3 to 0 eV": 0.66, "0 to 0.3 eV": 0.47, "0 to 1.5 eV": 0.41}, "shares_at_the_fermi_level_percent": {"Ni 3d": 60, "Ge 4p": 22, "Sr 4d": 8, "Ge 4s": 3, "the rest": 7}, "states_at_the_fermi_level_per_eV_per_atom_of_its_element": {"Sr 4d": 0.52, "Ni 3d": 0.66, "Ge 4s": 0.062, "Ge 4p": 0.41}}, "ground_state": {"method": "r²SCAN", "program": "our DFT code", "energy_above_hull_meV_per_atom": 69, "magnetic_order": "none"}, "notes_on_the_results": {"notes": ["Within 1.5 eV of the Fermi level the density of states, per eV and atom and averaged over about 0.1 eV, is highest (2.57) at −1.35 eV. It stays above half of that from −2.93 to −0.98 eV, which reaches beyond those 1.5 eV. Within 1.5 eV of the Fermi level it is lowest (0.27) at the upper end of that range."]}, "run_times": {"this_property": ["Our DFT code, r²SCAN single point with density of states, 2 runs (21 atoms, 225 k-points, 1,088-point k-mesh for the density of states): 2.0 to 2.8 min each on 16 vCPUs (Intel Xeon).", "Of these, the runs added for the analysis of the shells (methods run: r²SCAN) used 44 vCPU-minutes.", "Of these, the runs added for the analysis of the Fermi level (methods run: r²SCAN) used 32 vCPU-minutes.", "A calculation may also rest on runs that weren't added for it."]}}